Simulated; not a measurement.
{"formula": "CuAsBrCl6", "space_group": "P1", "property": "relaxed structure and formation energy", "method": {"name": "r²SCAN+U+rVV10 (U = 3 eV on Cu)", "program": "dft", "known_error": "On oxides, oxysalts and halides of mono- and divalent Cu in our tests, each left out of the fit of its elements' energies, it missed measured formation enthalpies by 0.02 eV per atom on average. Its competing phases and elements may have used any of our builds. Put on one zero, their energies agreed within 0.13 meV per atom in nine of ten, but about one magnetic run in fifty ended in another state."}, "notes": ["The hull is built from a list of measured and predicted phases of these elements, in the same method. Most of those were relaxed by a learned potential and then loosely by DFT, which in a few left the potential's cell as it was.", "The energies of the metals with a U, and of O₂, F₂ and Cl₂, each have a shift that is fitted to measured formation enthalpies.", "A label such as Cl1 counts that element's sites, in the structure's order.", "Our list of phases has no other structure of this formula, so none was compared.", "Its gap is called direct or indirect in the zone of the magnetic cell, which is twice as large as the crystal's primitive cell and folds its bands.", "In our tests on five chlorides and bromides, the gap in r²SCAN with a U was up to 1.5 eV too narrow.", "r²SCAN+U+rVV10 can choose the wrong magnetic order, or give one to a crystal that really has none."], "caution": "Some of these results are doubtful; see the notes after them.", "structure": {"cell": {"a": 6.799, "b": 6.889, "c": 7.23, "alpha": 105.12, "beta": 105.14, "gamma": 119.97}, "sites": [["Cu", "1a", 0, 0, 0], ["As", "1a", 0.6479, 0.4083, 0.0339], ["Br", "1a", 0.8524, 0.118, 0.4896], ["Cl", "1a", 0.0872, 0.8244, 0.2045], ["Cl", "1a", 0.2139, -0.0401, 0.8233], ["Cl", "1a", 0.4698, 0.5758, 0.9214], ["Cl", "1a", 0.62, 0.4643, 0.3324], ["Cl", "1a", 0.7118, -0.0209, 0.726], ["Cl", "1a", 0.9993, 0.2767, 0.2541]], "relaxed_in": "r²SCAN+U+rVV10 (U = 3 eV on Cu)", "before_relaxation": {"source": "a calculated one from the Alexandria database", "space_group": "P1", "cell": {"a": 7.272, "b": 7.275, "c": 7.587, "alpha": 101.04, "beta": 104.14, "gamma": 117.26}, "sites": [["Cu", "1a", 0, 0, 0], ["As", "1a", 0.6135, 0.4119, 0.0357], ["Br", "1a", 0.8763, 0.116, 0.492], ["Cl", "1a", 0.005, 0.7559, 0.1425], ["Cl", "1a", 0.2625, 0.025, 0.8795], ["Cl", "1a", 0.4429, 0.5734, 0.9263], ["Cl", "1a", 0.6022, 0.4622, 0.3255], ["Cl", "1a", 0.7754, 0.0348, 0.7581], ["Cl", "1a", 0.9537, 0.2172, 0.2221]]}}, "values": {"formation_energy_eV_per_atom": -0.55, "energy_above_hull_meV_per_atom": 83, "band_gap_eV": 1.0, "gap_is_direct": false, "least_direct_gap_eV": 1.06, "density_g_per_cm3": 2.86, "volume_Å3_per_atom": 27.81, "magnetic_order": "antiferromagnetic", "kind_of_order_is_decided_in_this_method": true, "net_moment_μB_per_formula_unit": 0.0, "dimensions_of_bonding": 2, "is_polar": true, "nearest_neighbours_Å": {"As–Cl": 2.17, "Cu–Cl": 2.24, "Br–Cl": 2.35}, "neighbours": {"Cu": "5 Cl (4 at 2.24 to 2.31 and 1 at 3.07 Å) [1 more Cl at 3.32 Å]", "As": "4 Cl (2 at 2.17 to 2.20 and 2 at 2.52 to 2.58 Å, the nearest two 98° apart)", "Br": "2 Cl at 2.35 and 2.42 Å (178° apart)", "Cl1 and Cl2": "1 Cu at 2.24 to 2.28 Å and 1 As at 2.52 to 2.58 Å (Cu–Cl–As 100 to 102°)", "Cl3": "1 As at 2.20 Å and 1 Cu at 3.07 Å (As–Cl–Cu 87°)", "Cl4": "1 As at 2.17 Å", "Cl5 and Cl6": "1 Cu at 2.28 to 2.31 Å and 1 Br at 2.35 to 2.42 Å (Cu–Cl–Br 113 to 117°)"}, "lowest_mixture_of_other_formulas": [{"formula": "AsCl3", "space_group": "P2_12_12_1", "share_of_atoms": 0.444, "formation_energy_eV_per_atom": -0.821, "structure_is_from": "the Materials Project"}, {"formula": "CuCl2", "space_group": "C2/m", "share_of_atoms": 0.333, "formation_energy_eV_per_atom": -0.754, "structure_is_from": "the Materials Project"}, {"formula": "BrCl", "space_group": "Cmcm", "share_of_atoms": 0.222, "formation_energy_eV_per_atom": -0.076, "structure_is_from": "the Materials Project"}], "energy_above_that_mixture_meV_per_atom": 83}, "notes_on_the_results": {"notes": ["DFT reaches this structure both by itself and after a learned potential has taken the relaxation's first steps. No distortion of lower symmetry was looked for, except any that an order of spins or orbitals brings, so the crystal may be unstable against one.", "The crystal's relaxation moved far from the starting structure.", "Through its 5 Cl, Cu shares an edge with 1 As, and a corner with 1 As. Through its 4 Cl, As shares an edge with 1 Cu, and a corner with 1 Cu. That count leaves out Br.", "The strongest bonds, judged by their lengths, form layers, and the shortest contact between those is As–Cl at 3.16 Å.", "The formation energy is relative to Cu's fitted energy, grey As, solid Br₂ and Cl₂'s fitted energy.", "Occupations of the d shells' natural orbitals, out of 1 for each spin, with U = 3 eV on Cu: Cu, majority 1.00 × 3, 0.99 × 2 and minority 1.00 × 2, 0.99 × 2, 0.50.", "The electrons with a U may settle in several states, and this is the lowest that a search found in this cell."]}, "run_times": {"relaxation_and_ground_state": ["The learned potential PET-MAD, first guess at the structure, which DFT may not use (9 atoms): 10 s on 4 vCPUs (AMD EPYC).", "r²SCAN+U+rVV10 single point, 3 runs (9 atoms): from 23 s (4×4×4 k-mesh, light settings) to 32 s (36 k-points, spin-polarised) on 4 vCPUs (Intel Xeon), summing to 87 s.", "r²SCAN+U+rVV10 single point, 18 runs (spin-polarised): from 6 s (18 atoms, 32 k-points, light settings) to 59 s (9 atoms, 4×4×4 k-mesh, light settings) on 16 vCPUs, summing to 6.3 min.", "r²SCAN+U+rVV10 search for the lowest filling of the orbitals, 3 runs (spin-polarised, light settings): from 37 s (9 atoms, 8 k-points) to 68 s (18 atoms, 8 k-points) on 4 vCPUs (Intel Xeon), summing to 2.4 min.", "r²SCAN+U+rVV10 relaxation, 7 runs (spin-polarised): from 13 s (9 atoms, 48 k-points, 2 steps) to 1.8 min (9 atoms, 72 k-points, 12 steps) on 16 vCPUs (Intel Xeon), summing to 5.9 min.", "r²SCAN+U+rVV10 single point with band energies, 3 runs (18 atoms, 90 k-points, spin-polarised): from 25 s (bands at 15 k-points) to 2.7 min (bands at 90 k-points) on 16 vCPUs, summing to 4.7 min.", "Together these used 4.8 vCPU-hours."]}}